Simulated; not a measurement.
{"material": "amorphous As₁₈S₈₂", "family": "infrared chalcogenide glasses", "design": {"base": "S", "second": "As", "second_percent": 18, "third": null, "third_percent": 0, "fourth": null, "fourth_percent": 0}, "nominal_atomic_percent": {"As": 18.0, "S": 82.0}, "method": "One cell of this glass, which learned potentials quenched from the melt and DFT then relaxed. One cell's values scatter about the glass's. The melts were cooled under a load, which was chosen to bring six trial glasses near their measured densities. So fast a quench leaves more disorder than a real glass has, and the composition may really crystallise or unmix. VASP then calculated the cells in r²SCAN+rVV10 at one k-point, without spin. A cell counts as relaxed if no force is over 0.15 eV/Å. A learned potential proposes how the ions follow a strain or a field, and directions in which it slides are pinned. That can leave one cell's modulus a fifth too high. The moduli are Voigt's averages, an upper bound. Neighbours are counted within 0.4 Å of the sum of their covalent radii but not across four-membered rings, and their means are over the atoms. The mean bond length averages each kind of bond's median. The formation energy is from the elements' crystals and molecules, whose runs had their own cutoff and k-meshes, with no correction. The electrons' responses are plain r²SCAN's. The spectrum is of independent electrons on a finer mesh, with the empty bands raised by HSE06's shift. Tauc's line is fitted where α is 100,000 to 400,000 per cm. The index is at 1550 nm, from that spectrum alone. The index leaves out the defects' absorption, below the Tauc gap or under 0.25 eV in r²SCAN. A nearly gapless cell's index can be a fifth from the others'.", "check_against_measurements": {"summary": "Against measurements on chalcogenide films and glasses, this method's mean error, and its root-mean-square error in a change, were: density 3% low and 4% (32 cases, and 1 with no value); Young's modulus 14% low and 20% (32 cases); index 7% high and 11% (18 cases); dielectric constant κ 4% high and 24% (8 cases, and 2 with no value); Tauc gap 22% low and 29% (27 cases). Over amorphous materials of all sorts, they were 1% high and 2% for 50 bond lengths, and 1% high and 13% for 53 coordination numbers. Between like materials the Tauc gap did no better than predicting no change. There were too few cases to judge dielectric constant κ. No formation energy or thermal conductivity was compared.", "properties": {"density": {"bar": "met", "least_change_taken_as_resolved": "10%"}, "Young's modulus": {"bar": "missed, with an error in a change of 20%, against a bar of 13% and 44% for predicting no change", "least_change_taken_as_resolved": "22%"}, "refractive index": {"bar": "missed, with an error in a change of 11%, against a bar of 3.5% and 22% for predicting no change", "least_change_taken_as_resolved": "13%"}, "mean bond length": {"bar": "missed, with an error in a change of 2.7% among films, against a bar of 2% and 22% for predicting no change", "least_change_taken_as_resolved": "4%"}, "mean coordination number": {"bar": "missed, with an error in a change of 13% (15% among films), against a bar of 10% and 69% for predicting no change", "least_change_taken_as_resolved": "17%"}}, "failed": {"Tauc gap, between like materials": "an error in a change of 29%, against a bar of 9% and 24% for predicting no change"}}, "atoms_in_the_cell": {"As": 18, "S": 82}, "density_g_per_cm3": 2.364, "youngs_modulus_gpa": 10.197, "mean_coordination": 2.18, "mean_bond_length_angstrom": 2.171, "formation_energy_ev_per_atom": 0.03, "refractive_index": 2.167, "tauc_gap_ev": 2.412, "bulk_modulus_gpa": 8.795, "shear_modulus_gpa": 3.902, "hse06_gap_between_levels_at_gamma_ev": 0.939, "failures": ["It gave no response to a field. Its Born charges missed their sum rule by over 0.1 e an atom, as a stalled run's can, and it is left out."], "structure_from_the_learned_potential": {"cubic_cell_side_angstrom": 13.78, "positions_angstrom": {"As": [[13.486, 0.256, 2.413], [7.348, 2.733, 5.737], [10.379, 6.67, 7.047], [2.571, 12.311, 8.083], [9.504, 12.449, 6.432], [4.27, 0.782, 0.66], [8.915, 4.387, 3.537], [4.737, 5.568, 9.719], [12.049, 3.883, 7.661], [0.661, 11.092, 0.976], [3.4, 11.137, 2.963], [13.132, 1.867, 12.999], [4.239, 8.448, 8.051], [12.277, 5.618, 4.485], [0.122, 4.304, 10.414], [10.858, 10.49, 0.856], [4.682, 0.483, 7.066], [12.607, 10.383, 9.932]], "S": [[2.916, 7.284, 12.234], [13.182, 11.276, 7.91], [13.131, 2.179, 10.771], [5.484, 7.003, 3.691], [12.81, 9.519, 0.558], [2.675, 5.402, 4.165], [11.345, 1.079, 2.778], [7.662, 0.298, 1.243], [9.359, 0.589, 7.647], [1.282, 10.607, 12.561], [7.413, 4.917, 5.142], [6.251, 4.929, 11.286], [7.933, 11.352, 7.667], [12.23, 1.905, 6.556], [6.317, 4.932, 8.178], [2.059, 8.499, 8.754], [5.091, 10.009, 9.468], [0.386, 12.973, 8.457], [12.242, 6.887, 12.936], [8.005, 12.714, 11.757], [10.822, 7.322, 4.954], [12.348, 12.738, 12.294], [8.802, 6.984, 0.2], [13.178, 12.897, 4.391], [5.293, 2.337, 4.802], [2.943, 13.237, 6.034], [2.0, 13.704, 11.558], [3.996, 9.86, 6.255], [5.961, 0.496, 2.334], [10.045, 8.206, 10.235], [12.78, 10.974, 3.812], [8.577, 4.934, 0.271], [5.919, 1.62, 11.443], [1.925, 1.123, 13.176], [7.705, 11.298, 13.14], [10.824, 9.448, 8.846], [1.325, 6.039, 2.754], [11.078, 12.682, 0.073], [1.903, 9.62, 2.112], [4.96, 11.016, 1.291], [1.288, 8.281, 6.86], [6.294, 9.661, 1.996], [8.658, 2.184, 4.009], [7.638, 6.441, 8.801], [2.793, 11.88, 12.077], [3.58, 3.593, 9.862], [10.185, 7.283, 1.671], [10.854, 10.872, 3.157], [2.539, 2.122, 3.454], [10.038, 4.436, 6.781], [8.211, 12.145, 1.278], [4.261, 2.663, 6.561], [3.684, 7.119, 4.686], [11.137, 5.536, 11.72], [11.297, 12.092, 10.644], [3.415, 2.679, 1.688], [0.516, 2.202, 3.346], [10.798, 2.318, 13.447], [13.39, 5.229, 6.45], [2.553, 12.958, 2.089], [5.321, 7.832, 1.833], [1.915, 10.05, 6.06], [7.161, 10.32, 6.072], [3.575, 0.335, 9.038], [8.228, 7.461, 7.144], [3.892, 5.781, 13.425], [11.358, 0.791, 8.031], [5.803, 6.062, 12.954], [11.153, 2.757, 1.618], [5.734, 2.32, 13.376], [6.045, 13.394, 11.318], [13.763, 7.191, 3.788], [7.364, 4.553, 1.849], [8.126, 12.919, 4.644], [6.353, 11.922, 5.075], [11.374, 6.549, 10.02], [1.84, 4.053, 8.893], [5.667, 8.776, 11.008], [4.157, 8.869, 12.427], [11.818, 6.172, 0.972], [1.414, 4.394, 12.245], [0.05, 3.955, 13.682]]}}, "structure_relaxed_by_dft": {"cubic_cell_side_angstrom": 14.085, "positions_angstrom": {"As": [[13.947, 0.308, 2.608], [7.398, 2.508, 5.759], [10.378, 6.838, 7.148], [2.485, 12.69, 8.33], [9.698, 12.834, 6.388], [4.276, 0.896, 0.792], [8.911, 4.389, 3.686], [4.962, 5.635, 9.966], [12.085, 4.018, 7.769], [0.633, 11.278, 1.087], [3.456, 11.526, 3.156], [13.808, 1.93, 12.896], [4.262, 8.706, 8.354], [12.347, 5.812, 4.598], [0.428, 4.404, 10.352], [11.138, 10.834, 1.0], [4.683, 0.597, 7.438], [12.784, 10.834, 10.156]], "S": [[3.171, 7.466, 12.656], [13.332, 11.666, 8.085], [13.736, 2.214, 10.706], [5.481, 7.188, 3.825], [13.068, 9.725, 0.921], [2.534, 5.71, 4.276], [11.812, 1.305, 2.772], [7.737, 0.251, 1.162], [9.574, 0.559, 7.774], [1.277, 10.562, 13.07], [7.259, 4.716, 5.191], [6.395, 4.895, 11.584], [8.287, 11.574, 7.675], [12.329, 2.092, 6.571], [6.49, 5.091, 8.388], [2.051, 8.744, 8.998], [5.075, 10.242, 9.833], [0.293, 13.365, 8.485], [12.901, 7.056, 13.039], [7.777, 12.82, 11.974], [10.797, 7.448, 5.013], [12.8, 12.924, 12.679], [9.25, 6.892, 0.316], [13.448, 13.29, 4.565], [5.359, 1.908, 4.875], [3.106, 13.507, 6.279], [2.099, 13.603, 11.927], [4.032, 10.074, 6.517], [6.035, 0.408, 2.259], [10.393, 8.415, 10.411], [12.956, 11.399, 3.954], [8.895, 4.876, 0.412], [5.568, 1.408, 11.776], [1.959, 0.857, 13.425], [7.714, 11.47, 13.429], [11.041, 9.784, 9.093], [1.133, 6.271, 2.884], [11.584, 12.972, 0.208], [1.866, 10.002, 2.453], [4.967, 11.228, 1.456], [1.286, 8.559, 7.109], [6.334, 9.953, 2.242], [8.855, 2.151, 4.076], [7.719, 6.707, 8.931], [2.818, 11.81, 12.653], [3.839, 3.634, 9.786], [10.849, 7.27, 1.554], [11.032, 11.385, 3.252], [2.639, 2.303, 3.582], [10.048, 4.582, 6.927], [8.326, 12.415, 1.193], [4.416, 2.685, 6.537], [3.64, 7.38, 4.742], [11.715, 5.792, 11.791], [11.677, 12.657, 10.958], [3.459, 2.798, 1.781], [0.608, 2.292, 3.46], [11.561, 2.256, 13.655], [13.37, 5.502, 6.632], [2.635, 13.374, 2.265], [5.563, 8.04, 1.982], [1.974, 10.314, 6.321], [7.261, 10.63, 6.184], [3.329, 0.506, 9.263], [8.215, 7.594, 7.168], [4.109, 5.922, 13.816], [11.59, 0.859, 8.031], [6.015, 6.043, 13.268], [11.882, 2.859, 1.468], [5.662, 2.31, 13.631], [5.747, 13.497, 11.885], [13.821, 7.39, 3.894], [7.51, 4.56, 1.879], [8.164, 13.182, 4.682], [6.429, 12.313, 5.358], [11.768, 6.784, 10.08], [2.127, 4.201, 8.823], [5.808, 9.009, 11.305], [4.44, 9.029, 12.857], [12.438, 6.233, 0.729], [1.786, 4.406, 12.152], [0.432, 4.007, 13.596]]}}, "run_times": ["melt and quench on a learned NEP in LAMMPS, and an anneal on PET-MAD-S 1.6, 6 runs (100 atoms): 1,095 to 1,455 s each on 4 vCPUs (AMD EPYC).", "r²SCAN+rVV10 relaxation in VASP, 6 runs (100 atoms): 422 to 1,596 s each on 16 vCPUs (AMD EPYC, Intel Xeon).", "r²SCAN response to a field in VASP, with no result: 66 s on 16 vCPUs (Intel Xeon).", "r²SCAN+rVV10 elastic constants in VASP, 6 runs (100 atoms): 971 to 1,699 s each on 16 vCPUs (AMD EPYC, Intel Xeon).", "HSE06 levels in VASP, 4 runs (100 atoms): 150 to 1,166 s each on 16 vCPUs (AMD EPYC, Intel Xeon).", "r²SCAN optical spectrum in VASP, 4 runs (100 atoms): 432 to 711 s each on 16 vCPUs (AMD EPYC).", "r²SCAN response to a field in VASP, 3 runs (100 atoms): 1,943 to 4,174 s each on 16 vCPUs (AMD EPYC, Intel Xeon).", "r²SCAN+rVV10 force constants in VASP, 2 runs (100 atoms): 482 to 685 s each on 16 vCPUs (AMD EPYC, Intel Xeon)."]}